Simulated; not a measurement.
{"formula": "K2Co2PdO6", "space_group": "C2/m", "property": "refractive index and optical absorption", "method": {"name": "r²SCAN+U by independent particles, moved to HSE06's gap, without excitons, local fields, phonons or spin–orbit coupling", "program": "dft"}, "notes": ["The onsets share the error of HSE06's gap. In our tests on eight compounds of Cr, Fe, Co or Ni without moments, HSE06's gap was always wider than the measured one, by 0.5 to 2.3 eV, about as much as it lay above plain r²SCAN's.", "Coordinates of k are in the reciprocal axes of the conventional cell.", "The remaining notes are on the crystal's structure and ground state.", "In a compound of low-spin Fe, Co or Ni without moments, the gap in r²SCAN+U can be too wide as well as too narrow."], "caution": "Some of these results are doubtful; see the notes after them.", "values": {"refractive_index_at_long_wavelengths": 2.24, "electronic_permittivity": 5.02, "refractive_index_at_589_nm": 2.36, "refractive_index_at_589_nm_by_polarisation": {"perpendicular to the ab plane": 2.09, "along b": 2.48, "along a": 2.48}, "birefringence_at_long_wavelengths": 0.326, "birefringence_at_589_nm": 0.389, "abbe_number": 13, "onset_of_direct_absorption_at_1_per_μm_eV": 3.62, "onset_above_band_gap_eV": 0.13, "onset_of_direct_absorption_at_10_per_μm_eV": 3.7, "direct_absorption_at_589_nm_per_μm": 0, "efficiency_of_an_ideal_solar_cell_0.5_μm_thick_by_direct_absorption_percent": 0.8}, "structure": {"cell": {"a": 5.079, "b": 8.812, "c": 6.277, "beta": 105.48}, "sites": [["K", "4g", 0, 0.1662, 0], ["Co", "4h", 0, 0.3338, 0.5], ["Pd", "2c", 0, 0, 0.5], ["O", "4i", 0.2908, 0, 0.3363], ["O", "8j", 0.2256, 0.1719, 0.6625]], "relaxed_in": "r²SCAN+U (U = 2.3 eV on Co)", "starting_structure": "a guess, made by putting other elements into another crystal's structure, and relaxing or resizing it with learned potentials"}, "ground_state": {"method": "r²SCAN+U", "program": "dft", "energy_above_hull_meV_per_atom": 0, "magnetic_order": "none"}, "notes_on_the_results": {"notes": ["The shift to HSE06's gap, of 1.24 eV, is probably set by d or f levels. It would then be false for the other transitions, and this spectrum far from the real one.", "Every transition is moved up by 1.24 eV, which makes the least direct gap 3.62 eV, as in HSE06. The band gap in HSE06 is 3.49 eV, and without phonons nothing is absorbed between the two.", "The transition across r²SCAN+U's least direct gap, at a point near k = (0.42, 0.04, −0.48), is weak: its Kane energy 2|p|²/m is 0.16 eV, as a mean over polarisations. The first transition at that point whose mean Kane energy is 1 eV or more lies 2.84 eV higher. But absorption is strong just above that gap, so the transition across the least direct gap doesn't describe the edge.", "Up to 11 eV, the mean ε₂, smoothed by 0.1 eV, has 5 peaks, of which the lowest in energy and the most prominent are 5.7 at 4.1 eV, 8.0 at 4.9 eV, 4.8 at 7.5 eV and 3.4 at 8.4 eV.", "If this gap lies between the filled and the empty d levels of Co, HSE06 may overstate it, since in pyrite it sets such levels over 1 eV farther apart than GW does (Zhang and Jiang, 2021, Front. Chem. 9, 747972). The onsets would then be too high, and the index too low."], "on_the_method": {"known_error": "In our test on pyrite, in which so large a shift was set by d levels, this method put the edge of absorption over 1 eV too high."}}, "run_times": {"this_property": ["HSE06 single point with band energies (11 atoms, 80 k-points, bands at 9 k-points): 13 s on 16 vCPUs (AMD EPYC).", "r²SCAN+U single point with independent-particle optics (11 atoms, 320 k-points, 160-point k-mesh for the optics, 99 bands, k·p interpolation between the k-points): 73 s on 4 vCPUs (Intel Xeon).", "r²SCAN+U single point with independent-particle optics (11 atoms, 320 k-points, 1 k-point for the optics, 31 empty bands): 54 s on 4 vCPUs (Intel Xeon).", "Together these used 12 vCPU-minutes."]}}